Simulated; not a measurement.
{"formula": "CsAgBr2", "space_group": "P4/nmm", "property": "band gap under pressure", "method": {"name": "r²SCAN+rVV10, from cells of slightly less and more volume with the shape and atoms relaxed, at 0 K", "program": "dft", "known_error": "In our tests of r²SCAN on nine mostly stiff crystals without moments, the gap's dE/d ln V was on average 1.0 eV from the measured one and its dE/dP 7 meV per GPa, though a soft crystal's error per GPa can be many times that."}, "notes": ["The remaining notes are on the crystal's structure and ground state.", "r²SCAN+rVV10 puts Cu's and Ag's filled d levels too high, so such a compound's gap is typically 1 to 2 eV too narrow, and can close."], "values": {"gap_slope_with_pressure_meV_per_GPa": 110, "gap_slope_with_log_volume_eV": -2.16, "least_direct_gap_slope_with_log_volume_eV": -2.12, "hydrostatic_bulk_modulus_GPa": 19.7}, "structure": {"origin_choice": 2, "cell": {"a": 5.232, "c": 10.114}, "sites": [["Cs", "2c", 0.25, 0.25, 0.2875], ["Ag", "2c", 0.25, 0.25, 0.8975], ["Br", "2a", 0.75, 0.25, 0], ["Br", "2c", 0.25, 0.25, 0.6391]], "relaxed_in": "r²SCAN+rVV10", "starting_structure": "a calculated one from the Materials Project"}, "ground_state": {"method": "r²SCAN+rVV10", "program": "dft", "energy_above_hull_meV_per_atom": 0, "band_gap_eV": 2.43, "magnetic_order": "none"}, "notes_on_the_results": {"notes": ["With 2% less and more volume (steps of 0.02 in ln V), and the shape and atoms relaxed, the pressure changes by +0.41 and −0.37 GPa, which is a bulk modulus of 19.7 GPa. Each 1% of volume changes a by 0.34% and c by 0.31%.", "The r²SCAN+rVV10 gap changes by +44 meV when squeezed and by −43 meV when stretched, so dE/d ln V is −2.16 eV and dE/dP is 110.0 meV per GPa.", "The least direct gap changes by +44 meV when squeezed and by −41 meV when stretched, so its dE/d ln V is −2.12 eV and its dE/dP is 107.6 meV per GPa."]}, "run_times": {"this_property": ["r²SCAN+rVV10 relaxation in a fixed cell, 5 runs (8 atoms, 150 k-points): from 7 s (1 step) to 12 s (5 steps) on 16 vCPUs (AMD EPYC), summing to 46 s.", "r²SCAN+rVV10 single point with band energies, 3 runs (8 atoms, 36 k-points): from 8 s (bands at 15 k-points) to 12 s (bands at 16 k-points) on 4 vCPUs (AMD EPYC), summing to 29 s.", "Together these used 14 vCPU-minutes."]}}